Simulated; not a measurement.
{"formula": "Sc2ZrZn", "space_group": "P4/mmm", "property": "optical response and colour of a metal", "method": {"name": "r²SCAN", "program": "dft", "known_error": "In our tests on 21 metals, its reflectance near 633 nm missed the measured one by 4 percentage points in the median, but by 19 to 28 in copper, TiN and AuAl₂, and in an earlier test by 38 in VN."}, "notes": ["The spectrum is that of independent particles, without local fields or spin–orbit coupling. The free electrons' damping isn't calculated, but taken as 0.1 eV. The transitions between bands are smeared by 0.1 eV, and their lifetimes, which would smooth peaks and dips, are left out.", "A reflectance is a flat surface's at normal incidence, and the colour is that of its mirror reflection in daylight. They and ε are means over polarisations. The film is free-standing and has that mean ε, and the sunlight is AM1.5G. The sphere is far smaller than the wavelength, and a value for a range is a mean over photon energy. The dip is the lowest clear local minimum from 390 to 750 nm, and its place is only rough.", "These are the figures of the magnetic order that is given, and can change much with that order. The plasma energy and colour can be far off if the moments are false.", "The lowest plasmon is taken as the first energy at which ε₁ rises through zero with an ε₂ under 2, or under 5 if that zero is sharp. The strongest peak of energy loss can lie far higher. Over 8 eV ε₁ often grazes zero, so the plasmon can be many eV wide, and another zero could have counted. Its energy hasn't been tested against measurement."], "caution": "The crystal's structure or ground state is in some doubt; see the notes after the results.", "structure": {"cell": {"a": 3.238, "c": 8.086}, "sites": [["Sc", "2g", 0, 0, 0.2792], ["Zr", "1c", 0.5, 0.5, 0], ["Zn", "1d", 0.5, 0.5, 0.5]], "relaxed_in": "r²SCAN", "starting_structure": "a calculated one from the Alexandria database"}, "values": {"unscreened_plasma_energy_of_free_electrons_eV": 2.71, "least_unscreened_plasma_energy_over_polarisations_eV": 2.35, "polarisation_of_plasmon_and_onset": "across c", "lowest_plasmon_eV": 14.11, "interband_onset_eV": null, "reflectance_percent": {"450 nm": 50, "550 nm": 53, "633 nm": 49, "650 nm": 49}, "permittivity_at_633_nm": {"ε1": 0.98, "ε2": 17}, "dip_in_reflectance": {"wavelength_nm": 660, "reflectance_percent": 49}, "interband_ε2": {"0.5 eV": 74, "0.75 eV": 51, "1 eV": 45, "1.25 eV": 26, "1.5 eV": 17, "2 eV": 17, "3 eV": 12, "5 eV": 5.4}, "colour_CIELAB": {"L*": 77, "a*": -1, "b*": 2, "C*": 2}, "sunlight_absorbed_by_an_opaque_piece_percent": 42, "daylight_through_a_10_nm_film_percent": 27, "width_of_hyperbolic_range_eV": 0.0, "absorption_of_a_small_sphere_in_water_um2_per_um3": {"400 to 700 nm": 18, "700 to 1350 nm": 6.6}, "mean_interband_ε2_from_800_to_2500_nm": 40}, "ground_state": {"method": "r²SCAN", "program": "dft", "energy_above_hull_meV_per_atom": 33, "magnetic_order": "antiferromagnetic", "kind_of_order_is_decided_in_this_method": false}, "notes_on_the_results": {"notes": ["The free electrons' plasma energy is 2.71 eV (2.9 across c and 2.4 along c). The plasmon is given for light polarised across c, where the crystal conducts best. That polarisation's ε₁ first rises through zero at 1.83 eV, but with an ε₂ of 13 that is too damped to count as a plasmon. The lowest zero that is sharp, or has little loss, is the plasmon at 14.11 eV.", "Up to 8 eV, the mean ε₂ of the transitions between bands has a local peak of 4.6 at 7.5 eV. For light polarised across c, the ε₂ of the transitions between bands is already over 1 at 0.3 eV, the lowest energy that is looked at, so no onset is given. A clear window, in which it stays under 1 just above the plasmon, is looked for only where the plasmon lies under 5 eV.", "At 633 nm, by axis, ε is 2.0 + 14i across c and −1.2 + 22i along c. Depending on the polarisation, it reflects 46% across c and 56% along c, a contrast of 10 points.", "The absorption of a small sphere of it in water has no strong, clear peak between 0.5 and 5 eV, but rises to 99 μm² per μm³ by 5 eV. The sphere's plasmon needs ε₁ near −3.5 and a small ε₂.", "From 1.83 eV to 2.49 eV, ε₁ is negative for one polarisation and positive for another, and that is the widest of several such stretches. But to count as hyperbolic it has to be larger in size than ε₂ in both, and no such range is 0.05 eV wide. Within that stretch it comes nearest at 2.05 eV, where ε is 2.1 + 15i across c and −2.9 + 22i along c.", "The remaining notes are on the crystal's structure and ground state.", "The magnetic order is undecided, since the lowest states are too close to rank with confidence. Only some starts reach its moments, and DFT often gives such a metal moments that the real one lacks, so this one's may not be real."]}, "run_times": {"this_property": ["r²SCAN single point with independent-particle optics (8 atoms, 1,280 k-points, 320-point k-mesh for the optics, 126 bands, k·p interpolation between the k-points, spin-polarised): 54 s on 16 vCPUs (AMD EPYC)."]}}